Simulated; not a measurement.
{"formula": "YMg4Rh", "space_group": "Pmma", "property": "plasma frequency and Fermi velocity", "method": {"name": "r²SCAN", "program": "The DFT code and BoltzTraP2 26.3.1", "known_error": "In our tests on 28 metals, its plasma frequencies missed the measured ones by 13% in the median and were mostly too high, most of all in the magnets Fe and FeSn, at 1.7 and 2.6 times the measured."}, "notes": ["BoltzTraP2 interpolated the bands from 2430 irreducible k-points. The sums over the Fermi surface are at 300 K, without spin–orbit coupling. The plasma frequency is Drude's, unscreened. All electrons are taken to have one mean free path λ, which isn't calculated. Correlations that make electrons heavier are left out."], "structure": {"cell": {"a": 8.432, "b": 4.267, "c": 7.345}, "sites": [["Y", "2e", 0.25, 0, 0.4108], ["Mg", "2a", 0, 0, 0], ["Mg", "2f", 0.25, 0.5, 0.0422], ["Mg", "4j", 0.0641, 0.5, 0.6966], ["Rh", "2e", 0.25, 0, 0.7828]], "relaxed_in": "r²SCAN", "starting_structure": "a calculated one from the Alexandria database"}, "values": {"plasma_frequency_eV": 3.69, "rms_fermi_velocity_1e5_m_per_s": 4.44, "resistivity_times_mean_free_path_1e-16_ohm_m2": 17.4, "lowest_plasma_frequency_eV": 2.6, "highest_plasma_frequency_eV": 4.31, "resistivity_times_mean_free_path_along_best_axis_1e-16_ohm_m2": 13.2, "resistivity_times_mean_free_path_along_worst_axis_1e-16_ohm_m2": 29.4}, "ground_state": {"method": "r²SCAN", "program": "dft", "energy_above_hull_meV_per_atom": 32, "magnetic_order": "none"}, "notes_on_the_results": {"notes": ["The plasma frequency is 4.31 eV along b, 3.94 along a and 2.60 along c, with a root mean square of 3.69. On their own k-mesh, these sums have 0.58 states per eV and atom at the Fermi level.", "The resistivity times λ is 13.2 × 10⁻¹⁶ Ω m² along b, 15.9 along a and 29.4 along c, with a harmonic mean of 17.4."]}, "run_times": {"this_property": ["r²SCAN single point with band energies, 10 runs (12 atoms, 168 k-points): from 11 s (bands at 60 k-points) to 29 s (bands at 1,215 k-points) on 16 vCPUs (AMD EPYC), summing to 3.0 min.", "BoltzTraP2, band interpolation and Boltzmann transport, 5 runs (12 atoms, 8 bands): from 3 s (60 irreducible k-points) to 34 s (2,430 irreducible k-points) on 4 vCPUs (AMD EPYC), summing to 50 s.", "Together these used 52 vCPU-minutes."]}}